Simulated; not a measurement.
{"formula": "MgCd2ZnSe4", "space_group": "I-4", "property": "surface energy and band edges", "of": {"face": "(0 0 1)", "terminations": ["half a plane of CdZn, with 2 Se at 1.44 Å beneath it as cut", "half a plane of CdZn, with 2 Se at 1.44 Å beneath it as cut"]}, "method": {"name": "r²SCAN+rVV10 on a slab, with HSE06 for the band edges that are marked so", "program": "dft", "known_error": "In our tests on ten faces, ionisation energies were on average 0.4 eV off in HSE06 and 0.8 in r²SCAN, and up to 1.1 and 1.7 too low (MgO), and seven faces' affinities 0.3 and 0.4 eV off on average, and up to 0.9 and 1.2; the surface energy is untested."}, "notes": ["Those differ slightly, which adds to the error of any difference between the runs, and can by itself fail a check.", "The band edges are the crystal's own, and leave out the face's states in the gap, which either side may hold.", "The cut leaves half of one plane on each side, and a face that ends in a whole plane can have very different values.", "The cut breaks 5.7 Cd–Se (2.65 Å) and 5.7 Zn–Se (2.45 Å) bonds per nm², for the two new faces together.", "The slab's two sides end in the same planes, but their atoms may lie differently, so its energy and stress are their means, and any pair of numbers has one for each.", "The slab is bare and stoichiometric. A learned potential (PET-OMat) chose its cut and starting positions, from which r²SCAN+rVV10 relaxed it, with its middle held. A reconstruction may have been missed.", "The remaining notes are on the crystal's structure and ground state.", "The gap in r²SCAN+rVV10 is typically 20 to 30% too narrow, by our tests."], "caution": "Some of these results are doubtful; see the notes after them.", "values": {"mean_surface_energy_J_per_m2": 0.89, "ionisation_energy_eV": [6.47, 6.13], "electron_affinity_eV": [4.75, 4.4], "ionisation_energy_hse06_eV": [6.75, 6.41], "electron_affinity_hse06_eV": [4.52, 4.18], "filled_surface_states_above_valence_top_eV": 0.96, "mean_tensile_surface_stress_averaged_over_directions_N_per_m": 0.1, "outer_atoms_move_out_from_slab_middle_A": [{"Cd": 1.69, "Zn": -1.48}, {"Cd": -1.35, "Zn": -1.44}]}, "structure": {"cell": {"a": 5.946, "c": 11.843}, "sites": [["Mg", "2a", 0, 0, 0], ["Cd", "2b", 0, 0, 0.5], ["Cd", "2c", 0, 0.5, 0.25], ["Zn", "2d", 0, 0.5, 0.75], ["Se", "8g", 0.2299, 0.2579, 0.8716]], "relaxed_in": "r²SCAN+rVV10", "starting_structure": "a calculated one from the Open Quantum Materials Database", "slab": {"atoms": 64, "thickness_A": 23.7, "surface_cell": {"a": 8.41, "b": 8.41, "gamma": 90.0}}}, "ground_state": {"method": "r²SCAN+rVV10", "program": "dft", "energy_above_hull_meV_per_atom": 12, "magnetic_order": "none"}, "notes_on_the_results": {"notes": ["Relaxing forms new Se–Se bonds of 2.40 Å.", "It moves Cd atoms by up to 1.7 Å, so the values are of a face that has rearranged, and may no longer end as it was cut.", "Another cut of this face gives 0.75 J/m², as the mean of its two sides."]}, "run_times": {"this_property": ["The learned potential PET-OMat, first guess at the structure, which DFT may not use (8 atoms): 8 s on 4 vCPUs (Intel Xeon).", "The learned potential PET-OMat, screening and relaxations of candidate slabs, 3 runs (at most 128 atoms): from 49 s (1 face) to 4.3 min (14 faces) on 16 vCPUs, summing to 6.5 min.", "r²SCAN+rVV10 single point, 13 runs: from 19 s (40 atoms, 3 k-points, cell with vacuum) to 6.6 min (64 atoms, 49 k-points, cell with vacuum) on 16 vCPUs, summing to 18 min.", "r²SCAN+rVV10 single point, 7 runs: from 7 s (8 atoms, 54 k-points) to 85 s (16 atoms, 45 k-points) on 4 vCPUs, summing to 4.6 min.", "r²SCAN+rVV10 relaxation in a fixed cell, 5 runs (cell with vacuum): from 18 s (24 atoms, 9 k-points, 5 steps) to 77 s (64 atoms, 3 k-points, 4 steps) on 16 vCPUs (AMD EPYC), summing to 3.5 min.", "r²SCAN+rVV10 relaxation in a fixed cell (40 atoms, 3 k-points, cell with vacuum, 4 steps): 72 s on 4 vCPUs (Intel Xeon 6975P-C).", "r²SCAN+rVV10 single point with band energies, 3 runs (cell with vacuum): from 61 s (32 atoms, 16 k-points, bands at 38 k-points) to 3.8 min (64 atoms, 8 k-points, bands at 22 k-points) on 16 vCPUs (AMD EPYC), summing to 6.0 min.", "r²SCAN+rVV10 single point with band energies, 2 runs (8 atoms, bands at 1 k-point): 7 s (32 k-points) and 9 s (4×4×4 k-mesh) on 4 vCPUs (AMD EPYC).", "HSE06 single point (8 atoms, 4×4×4 k-mesh): 19 s on 16 vCPUs (AMD EPYC).", "HSE06 single point, 4 runs (cell with vacuum): from 7.2 min (24 atoms, 9 k-points) to 1.7 h (48 atoms, 4 k-points) on 16 vCPUs, summing to 2.5 h.", "r²SCAN+rVV10 relaxation in a fixed cell, 2 runs (cell with vacuum): 4.2 min (48 atoms, 4 k-points, 4 steps) and 27 min (64 atoms, 9 k-points, 6 steps) on 16 vCPUs (AMD EPYC).", "r²SCAN+rVV10 single point, 3 runs (cell with vacuum): from 63 s (48 atoms, 4 k-points) to 8.1 min (64 atoms, 16 k-points) on 16 vCPUs (AMD EPYC), summing to 14 min.", "r²SCAN+rVV10 single point with band energies (64 atoms, 16 k-points, bands at 20 k-points, cell with vacuum): 20 min on 16 vCPUs (AMD EPYC).", "Together these used 67 vCPU-hours.", "These runs were for 4 cuts of its faces together."]}}